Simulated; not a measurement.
{"formula": "La5Mg8Ge8", "space_group": "C2/m", "property": "electric field gradients and quadrupole couplings", "method": {"name": "r²SCAN", "program": "dft", "known_error": "In our tests on 74 crystals, 83 quadrupole couplings of various elements lay typically 10% from the measured ones, and within 25% four times in five, though small ones can be far off."}, "notes": ["The gradients are for atoms at rest. Vzz is the tensor's principal value of largest size. A coupling is the size of eQVzz/h, for the isotope's tabulated quadrupole moment Q (Stone, IAEA, INDC(NDS)-0833, 2021). A site's number counts its element's sites in the structure's order."], "caution": "Some of these results are doubtful; see the notes after them.", "values": {"sites": {"La1": {"Vzz_1e21_V_per_m2": -3.42, "asymmetry": 0.0, "Vzz_axis": "at 20° to its shortest bond (to Ge)", "isotope": "139La", "quadrupole_coupling_size_MHz": 17.0, "highest_NQR_line_MHz": 3.65}, "La2": {"Vzz_1e21_V_per_m2": 2.25, "asymmetry": 0.48, "Vzz_axis": "along b", "isotope": "139La", "quadrupole_coupling_size_MHz": 11.2, "highest_NQR_line_MHz": 2.34}, "La3": {"Vzz_1e21_V_per_m2": 9.84, "asymmetry": 0.29, "Vzz_axis": "at 66° to its shortest bond (to Ge)", "isotope": "139La", "quadrupole_coupling_size_MHz": 49.0, "highest_NQR_line_MHz": 10.4}, "Mg1": {"Vzz_1e21_V_per_m2": -1.6, "asymmetry": 0.94, "isotope": "25Mg", "quadrupole_coupling_size_MHz": 7.7, "highest_NQR_line_MHz": 2.06}, "Mg2": {"Vzz_1e21_V_per_m2": -0.42, "asymmetry": 0.78, "isotope": "25Mg", "quadrupole_coupling_size_MHz": 2.02, "highest_NQR_line_MHz": 0.555}, "Mg3": {"Vzz_1e21_V_per_m2": -1.65, "asymmetry": 0.84, "isotope": "25Mg", "quadrupole_coupling_size_MHz": 7.94, "highest_NQR_line_MHz": 2.16}, "Mg4": {"Vzz_1e21_V_per_m2": 0.52, "asymmetry": 0.2, "isotope": "25Mg", "quadrupole_coupling_size_MHz": 2.52, "highest_NQR_line_MHz": 0.75}, "Ge1": {"Vzz_1e21_V_per_m2": 11.3, "asymmetry": 0.48, "isotope": "73Ge", "quadrupole_coupling_size_MHz": 53.5, "highest_NQR_line_MHz": 8.75}, "Ge2": {"Vzz_1e21_V_per_m2": -3.3, "asymmetry": 0.89, "isotope": "73Ge", "quadrupole_coupling_size_MHz": 15.6, "highest_NQR_line_MHz": 2.43}, "Ge3": {"Vzz_1e21_V_per_m2": -5.29, "asymmetry": 0.7, "isotope": "73Ge", "quadrupole_coupling_size_MHz": 25.1, "highest_NQR_line_MHz": 4.01}, "Ge4": {"Vzz_1e21_V_per_m2": 3.67, "asymmetry": 0.38, "isotope": "73Ge", "quadrupole_coupling_size_MHz": 17.4, "highest_NQR_line_MHz": 2.86}}}, "structure": {"cell": {"a": 16.734, "b": 4.549, "c": 13.379, "beta": 92.28}, "sites": [["La", "2a", 0, 0, 0], ["La", "4i", 0.396, 0, 0.2481], ["La", "4i", 0.4039, 0, 0.564], ["Mg", "4i", 0.0767, 0, 0.2506], ["Mg", "4i", 0.1996, 0, 0.568], ["Mg", "4i", 0.2831, 0, 0.771], ["Mg", "4i", 0.3187, 0, 0.9947], ["Ge", "4i", 0.0355, 0, 0.5877], ["Ge", "4i", 0.1628, 0, 0.893], ["Ge", "4i", 0.2258, 0, 0.3636], ["Ge", "4i", 0.4362, 0, 0.8479]], "relaxed_in": "r²SCAN", "starting_structure": "a guess, made by putting other elements into another crystal's structure, and relaxing or resizing it with learned potentials"}, "ground_state": {"method": "r²SCAN", "program": "dft", "energy_above_hull_meV_per_atom": 1, "magnetic_order": "none"}, "notes_on_the_results": {"notes": ["At Mg1, Mg2, Mg3, Mg4, Ge1, Ge2, Ge3 and Ge4, a coarser mesh of k-points may change the gradient by up to a quarter, or by 0.04 × 10²¹ V/m² where it is small.", "Where the asymmetry is near 1, Vzz's sign and axis say little."]}, "run_times": {"this_property": ["r²SCAN single point with electric field gradients, 2 runs (21 atoms): 22 s (180 k-points) and 39 s (400 k-points) on 16 vCPUs (AMD EPYC)."]}}